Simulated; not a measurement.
{"formula": "Sr(NO3)2", "space_group": "Pa-3", "property": "relaxed structure and ground state", "method": {"name": "PBE0", "program": "dft", "in_general": "The crystal is relaxed with density functional theory in a plane-wave PAW code, using PBE0, a hybrid functional with a quarter of exact exchange, with spin. DFT starts from a learned potential's guess (PET-MAD or PET-OMat) where that lies near the starting structure, and from the starting structure too where the guess goes far. A few collinear magnetic orders are tried wherever a moment survives, and the relaxation keeps the starting symmetry unless such an order lowers it. All this is at 0 K, for perfectly ordered crystals, without zero-point energy, spin–orbit coupling, a Hubbard U or long-range dispersion forces. Here r²SCAN relaxes each crystal first and searches its magnetic orders. PBE0 then relaxes it again on a coarser k-mesh, and its energy is corrected to the usual mesh by the change that r²SCAN shows between the two. In HSE06, where we tested it, that leaves an error of about 2 meV per atom in an insulator, and up to 20 in a metal. Where both functionals give a crystal no moments and a gap of over 0.15 eV, and r²SCAN shows that the coarser mesh displaces its structure, that is corrected in the same way."}, "values": {"volume_Å3_per_atom": 13.41, "density_g_per_cm3": 2.91, "formation_energy_eV_per_atom": -1.089, "band_gap_eV": 6.77, "least_direct_gap_eV": 6.77, "magnetic_order": "none"}, "structure": {"cell": {"a": 7.845}, "sites": [["Sr", "4a", 0, 0, 0], ["N", "8c", 0.3416, 0.3416, 0.3416], ["O", "24d", 0.0295, 0.7293, 0.7837]], "relaxed_in": "PBE0", "starting_structure": "a measured one from the Crystallography Open Database", "before_relaxation": {"space_group": "Pa-3", "cell": {"a": 7.781}, "sites": [["Sr", "4a", 0, 0, 0], ["N", "8c", 0.3451, 0.3451, 0.3451], ["O", "24d", 0.0246, 0.7262, 0.785]]}}, "measured": ["Measured at an unlisted temperature: a = 7.781 Å (Nowotny and Heger, Acta Crystallographica C, 1983; COD 9011344). The relaxed volume is 2.5% larger. In the measured cell, the relaxed fractional coordinates put every atom within 0.05 Å of its measured place."], "notes_on_the_results": {"notes": ["Relaxed Sr(NO₃)₂: space group Pa-3, 36 atoms in the primitive cell, 13.41 Å³ per atom, 2.91 g/cm³", "Neighbours: Sr has 12 O (6 at 2.73 and 6 at 2.87 Å) [distorted SrO₁₂ cuboctahedron]. N has 3 O at 1.24 Å. O has 1 N at 1.24 Å and 2 Sr at 2.73 and 2.87 Å. The shortest Sr–N distance is 3.20 Å.", "Formation energy: −1.089 eV per atom, from fcc Sr (space group Fm-3m), N₂ molecules and O₂ molecules.", "Magnetism: no moments.", "r²SCAN had relaxed the crystal to 13.02 Å³ per atom.", "Band gap (PBE0): 6.77 eV, direct, at Γ. The nitrate ion also absorbs light near 4.1 eV, by an excitation within the ion, which a band gap leaves out (in water at 303 nm: Holliman et al., 2017, Sci. Rep. 7, 11105). On this structure r²SCAN's gap is 4.48 eV, and direct."]}, "run_times": {"this_calculation": ["The learned potential PET-MAD, first guess at the structure, which DFT may not use (36 atoms): 12 s on 4 vCPUs (Intel Xeon).", "r²SCAN single point, 2 runs (36 atoms): 7 s (2×2×2 k-mesh) and 24 s (3×3×3 k-mesh, spin-polarised) on 4 vCPUs (AMD EPYC).", "r²SCAN single point, 2 runs (36 atoms, 5×5×5 k-mesh): 4 s each on 16 vCPUs (AMD EPYC).", "r²SCAN relaxation (36 atoms, 3×3×3 k-mesh, 6 steps): 35 s on 4 vCPUs (Intel Xeon 6975P-C).", "PBE0 relaxation (36 atoms, 2×2×2 k-mesh, 6 steps): 4.5 min on 16 vCPUs (Intel Xeon).", "r²SCAN single point with band energies (36 atoms, 3×3×3 k-mesh, bands at 22 k-points): 7 s on 16 vCPUs (AMD EPYC).", "r²SCAN single point with band energies (36 atoms, 3×3×3 k-mesh, bands at 2 k-points): 9 s on 4 vCPUs (AMD EPYC).", "PBE0 single point (36 atoms, 3×3×3 k-mesh): 31 s on 16 vCPUs (AMD EPYC).", "Together these used 90 vCPU-minutes."]}}